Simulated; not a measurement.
{"formula": "CoF2", "space_group": "P4_2/mnm", "property": "orbital make-up of the electronic states", "method": {"name": "r²SCAN+U (U = 2.3 eV on Co), with Löwdin's projections of the states", "program": "our DFT code", "known_error": "In our tests on eleven compounds of Cr to Ni, VASP's U, which acts on other orbitals than our DFT code's, gave the d states 1 to 9 points more of the valence edge, in one made the lowest empty state another band's, and moved the d states' centre up by up to 0.4 eV and the anion's p down by up to 0.6 in the five where those were compared, while another choice of orbitals often changes a share by 10 to 60% of itself."}, "notes": ["Our DFT code projects the states on free atoms' orbitals, made orthogonal by Löwdin's method, and our own script averages over energy, so counts and shares are approximate.", "A shell's centre is the mean energy of the middle 80% of its filled states, over all its element's atoms, and its marks are the means around their 10% and 90% points. Its count includes its share of the bonds, so a formally empty shell has one too.", "What a shell has below the lowest energy that is counted, as in the 2s bands of N, O and F, is left out, so its count can be short.", "Energies are from the valence-band top, and states are counted down to −12 eV. A shell may have gaps between its marks, so its centre is a mean and needn't be a level. Weight in a distant band can pull a mark far out, and the centre too.", "The U lowers the filled states of the shell that it acts on and raises the empty ones, so these figures depend on its size.", "The shares of the highest filled and the lowest empty state are means over any states that are degenerate with them. Those within 0.3 eV can differ, since a flatter band nearby can outweigh that state.", "The rest of the states lies in shells that aren't named, such as most elements' outer s, or in no orbital, as between the atoms. Most metals' empty p shells aren't projected on, so their neighbours' counts and shares take in part of that weight.", "The remaining notes are on the crystal's structure and ground state.", "In our tests on five chlorides and bromides, the gap in r²SCAN with a U was up to 1.5 eV too narrow. We have tested no fluoride, whose gap may be several eV too narrow.", "r²SCAN+U can choose the wrong magnetic order, or give one to a crystal that really has none."], "caution": "The crystal's structure or ground state is in some doubt; see the notes after the results.", "structure": {"cell": {"a": 4.684, "c": 3.2}, "sites": [["Co", "2a", 0, 0, 0], ["F", "4f", 0.3046, 0.3046, 0]], "relaxed_in": "r²SCAN+U (U = 2.3 eV on Co)", "starting_structure": "a measured one from the Crystallography Open Database"}, "values": {"filled_shells": {"Co 3d": {"electrons_per_atom": 7.1, "centre_eV": -2.16, "lower_mark_eV": -5.5, "upper_mark_eV": -0.2}, "F 2p": {"electrons_per_atom": 5.7, "centre_eV": -4.24, "lower_mark_eV": -6.0, "upper_mark_eV": -2.0}}, "shares_within_0.3_eV_of_the_valence_band_top_percent": {"Co 3d": 86, "F 2p": 13, "the rest": 1}, "shares_within_0.3_eV_of_the_conduction_band_bottom_percent": {"Co 3d": 97, "F 2p": 3}, "shares_of_the_highest_filled_state_percent": {"Co 3d": 78, "F 2p": 22}, "shares_of_the_lowest_empty_state_percent": {"Co 3d": 98, "F 2p": 1, "the rest": 1}}, "ground_state": {"method": "r²SCAN+U", "program": "our DFT code", "energy_above_hull_meV_per_atom": 0, "magnetic_order": "antiferromagnetic"}, "notes_on_the_results": {"notes": ["The remaining notes are on the crystal's structure and ground state.", "The electrons with a U may settle in several states, and this is the lowest that a search found in this cell."]}, "run_times": {"this_property": ["Our DFT code, r²SCAN+U single point with density of states (6 atoms, 288 k-points, 2,448-point k-mesh for the density of states, spin-polarised): 9 s on 16 vCPUs (AMD EPYC)."]}}